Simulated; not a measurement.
{"formula": "Na3N", "space_group": "Pnma", "property": "plasma frequency and Fermi velocity", "method": {"name": "r²SCAN", "program": "The DFT code and BoltzTraP2 26.3.1", "known_error": "In our tests on 28 metals, its plasma frequencies missed the measured ones by 13% in the median and were mostly too high, most of all in the magnets Fe and FeSn, at 1.7 and 2.6 times the measured."}, "notes": ["BoltzTraP2 interpolated the bands from 330 irreducible k-points. The sums over the Fermi surface are at 300 K, without spin–orbit coupling. The plasma frequency is Drude's, unscreened. All electrons are taken to have one mean free path λ, which isn't calculated. Correlations that make electrons heavier are left out.", "The remaining notes are on the crystal's structure and ground state.", "A real form can lie above another if it is made at high pressure or temperature. DFT can also misrank two forms, as r²SCAN puts rutile above anatase, and hcp Co above bcc."], "caution": "Some of these results are doubtful; see the notes after them.", "structure": {"cell": {"a": 6.759, "b": 7.679, "c": 5.481}, "sites": [["Na", "4c", 0.0505, 0.25, 0.1589], ["Na", "8d", 0.149, 0.0732, 0.6664], ["N", "4c", 0.3605, 0.25, 0.9668]], "relaxed_in": "r²SCAN", "starting_structure": "a calculated one from the Materials Project"}, "values": {"plasma_frequency_eV": 0.39, "rms_fermi_velocity_1e5_m_per_s": 2.06, "resistivity_times_mean_free_path_1e-16_ohm_m2": 971, "lowest_plasma_frequency_eV": 0.37, "highest_plasma_frequency_eV": 0.4, "resistivity_times_mean_free_path_along_best_axis_1e-16_ohm_m2": 805, "resistivity_times_mean_free_path_along_worst_axis_1e-16_ohm_m2": null}, "ground_state": {"method": "r²SCAN", "program": "dft", "energy_above_hull_meV_per_atom": 276, "magnetic_order": "none"}, "notes_on_the_results": {"notes": ["The plasma frequency is 0.40 eV along b, 0.40 along a and 0.37 along c, with a root mean square of 0.39. On their own k-mesh, these sums have 0.025 states per eV and atom at the Fermi level.", "The resistivity times λ is 805 × 10⁻¹⁶ Ω m² along a, 1000 along c and 1100 along b, with a harmonic mean of 971. A product of over 999 isn't given as a value, since it is only rough, and the k-mesh's noise can make it far too low.", "In this method it has few carriers, whose number rests on a slight overlap of the bands, so these figures are only rough.", "The remaining notes are on the crystal's structure and ground state.", "The crystal's relaxation moved far from the starting structure.", "Another structure of this formula, a measured one (COD 4308277) in space group Pm-3m, lies 28 meV per atom below the crystal.", "The ground state's bands, in r²SCAN, touch or overlap only slightly, and that functional can close a real gap."]}, "run_times": {"this_property": ["r²SCAN single point with band energies, 5 runs (16 atoms, 160 k-points): from 15 s to 34 s (both of those: bands at 320 k-points) on 16 vCPUs (Intel Xeon), summing to 2.0 min.", "BoltzTraP2, band interpolation and Boltzmann transport, 3 runs (16 atoms, 7 bands): from 2 s (60 irreducible k-points) to 3 s (330 irreducible k-points) on 4 vCPUs, summing to 7 s.", "Together these used 32 vCPU-minutes."]}}